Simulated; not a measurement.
{"formula": "Gd3InS6", "space_group": "Pnnm", "property": "refractive index and optical absorption", "method": {"name": "r²SCAN by independent particles, moved to HSE06's gap, without excitons, local fields, phonons or spin–orbit coupling", "program": "dft", "known_error": "We have no test on magnets, and in our tests on 54 other crystals with direct gaps over 1.2 eV, it missed the refractive index measured below the gap by 3% on average."}, "notes": ["In a magnet one shift for all transitions is crude, and those within an ion's own shell, which colour many such crystals, are missing. r²SCAN misplaces the f levels of Gd, so the transitions from or to them are unreliable.", "Spin–orbit coupling, which is left out, may change the gap and this spectrum.", "The onsets share the error of HSE06's gap. In our tests on 150 semiconductors to which it gave 1 to 4 eV, HSE06 missed the measured gap by 0.3 eV on average, and was up to about 1 eV too narrow in ionic ones.", "The remaining notes are on the crystal's structure and ground state.", "The gap in r²SCAN is typically 20 to 30% too narrow, by our tests.", "r²SCAN can choose the wrong magnetic order, or give one to a crystal that really has none."], "caution": "Some of these results are doubtful; see the notes after them.", "values": {"refractive_index_at_long_wavelengths": 2.7, "electronic_permittivity": 7.27, "refractive_index_at_589_nm": 2.96, "refractive_index_at_589_nm_by_polarisation": {"along a": 2.89, "along b": 3.05, "along c": 2.93}, "birefringence_at_long_wavelengths": 0.073, "birefringence_at_589_nm": 0.154, "abbe_number": null, "onset_of_direct_absorption_at_1_per_μm_eV": 2.39, "onset_above_band_gap_eV": 0.56, "onset_of_direct_absorption_at_10_per_μm_eV": 3.11, "direct_absorption_at_589_nm_per_μm": 0.73, "efficiency_of_an_ideal_solar_cell_0.5_μm_thick_by_direct_absorption_percent": 15.4}, "structure": {"cell": {"a": 13.612, "b": 16.55, "c": 3.884}, "sites": [["Gd", "4g", 0.2481, 0.1068, 0], ["Gd", "4g", 0.311, 0.8541, 0], ["Gd", "4g", 0.4602, 0.2764, 0], ["In", "2a", 0, 0, 0], ["In", "2c", 0, 0.5, 0], ["S", "4g", 0.1116, 0.2535, 0], ["S", "4g", 0.1122, 0.8837, 0], ["S", "4g", 0.1823, 0.713, 0], ["S", "4g", 0.1908, 0.4798, 0], ["S", "4g", 0.4048, 0.585, 0], ["S", "4g", 0.4799, 0.1042, 0]], "relaxed_in": "r²SCAN", "starting_structure": "a calculated one from the Materials Project"}, "ground_state": {"method": "r²SCAN", "program": "dft", "energy_above_hull_meV_per_atom": 0, "magnetic_order": "antiferromagnetic"}, "notes_on_the_results": {"notes": ["Every transition is moved up by 0.45 eV, which makes the least direct gap 1.83 eV, as in HSE06. That is also its band gap.", "The transition across r²SCAN's least direct gap, at Γ, is forbidden or nearly so: its Kane energy 2|p|²/m is under 0.01 eV. The first transition at that point whose mean Kane energy is 1 eV or more lies 0.82 eV higher.", "Direct absorption that is under 1 per μm, but can still matter in a thick piece, begins at the least direct gap of 1.83 eV.", "Some polarisation reaches 1 per μm at 2.08 eV, and at 2.42 eV all of them do, a spread of 0.34 eV. By axis, it is first reached at 2.32 eV along a, 2.08 eV along b and 2.42 eV along c. In between, the strongest absorption falls back to 1.1 per μm, at 2.32 eV.", "Up to 9 eV, the mean ε₂, smoothed by 0.1 eV, has a peak of 11 at 5.7 eV.", "Light of 589 nm lies above the direct gap, so the index there is the real part of a complex one, which we haven't tested and which can change fast with the wavelength. The mean index rises by 0.2409 from 656 to 486 nm, for an Abbe number of 8.1, which doesn't count, since the crystal absorbs at or near those wavelengths.", "Sunlight (AM1.5G) offers 18.9 mA/cm² above the band gap of 1.83 eV, of which a film 500 nm thick on a mirror, with no reflection at its front, absorbs 11.0. With only the radiative loss of a perfect absorber with that gap, a film's efficiency would be 15.4%."]}, "run_times": {"this_property": ["HSE06 single point with band energies (40 atoms, 10 k-points, bands at 7 k-points, spin-polarised): 2.9 min on 32 vCPUs (AMD EPYC).", "PBEsol+U single point (40 atoms, 4 k-points, spin-polarised): 30 s on 4 vCPUs (AMD EPYC).", "HSE06 single point (40 atoms, 10 k-points, spin-polarised): 79 s on 32 vCPUs (AMD EPYC).", "r²SCAN single point with independent-particle optics (40 atoms, 60 k-points, 30-point k-mesh for the optics, 514 bands, k·p interpolation between the k-points, spin-polarised): 6.3 min on 16 vCPUs (AMD EPYC).", "r²SCAN single point with independent-particle optics (40 atoms, 60 k-points, 1 k-point for the optics, 201 empty bands, spin-polarised): 7.8 min on 16 vCPUs (AMD EPYC).", "Together these used 6.0 vCPU-hours."]}}